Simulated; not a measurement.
{"formula": "HfZr2Pt", "space_group": "Imm2", "property": "optical response and colour of a metal", "method": {"name": "r²SCAN", "program": "dft", "known_error": "In our tests on 21 metals, its reflectance near 633 nm missed the measured one by 4 percentage points in the median, but by 19 to 28 in copper, TiN and AuAl₂, and in an earlier test by 38 in VN."}, "notes": ["The spectrum is that of independent particles, without local fields or spin–orbit coupling. The free electrons' damping isn't calculated, but taken as 0.1 eV. The transitions between bands are smeared by 0.1 eV, and their lifetimes, which would smooth peaks and dips, are left out.", "A reflectance is a flat surface's at normal incidence, and the colour is that of its mirror reflection in daylight. They and ε are means over polarisations. The film is free-standing and has that mean ε, and the sunlight is AM1.5G. The sphere is far smaller than the wavelength, and a value for a range is a mean over photon energy.", "The lowest plasmon is taken as the first energy at which ε₁ rises through zero with an ε₂ under 2, or under 5 if that zero is sharp. The strongest peak of energy loss can lie far higher. Over 8 eV ε₁ often grazes zero, so the plasmon can be many eV wide, and another zero could have counted. Its energy hasn't been tested against measurement."], "structure": {"cell": {"a": 3.516, "b": 4.687, "c": 9.778}, "sites": [["Hf", "2a", 0, 0, 0], ["Zr", "2a", 0, 0, 0.4708], ["Zr", "2b", 0, 0.5, 0.2331], ["Pt", "2b", 0, 0.5, 0.7322]], "relaxed_in": "r²SCAN", "starting_structure": "a calculated one from the Alexandria database"}, "values": {"unscreened_plasma_energy_of_free_electrons_eV": 4.04, "least_unscreened_plasma_energy_over_polarisations_eV": 2.89, "polarisation_of_plasmon_and_onset": "along a", "lowest_plasmon_eV": 13.41, "interband_onset_eV": null, "reflectance_percent": {"450 nm": 54, "550 nm": 58, "633 nm": 62, "650 nm": 62}, "permittivity_at_633_nm": {"ε1": -6.2, "ε2": 22}, "interband_ε2": {"0.5 eV": 111, "0.75 eV": 71, "1 eV": 50, "1.25 eV": 37, "1.5 eV": 28, "2 eV": 21, "3 eV": 14, "5 eV": 12}, "plasmonic_quality_−ε1/ε2_at_633_nm": 0.28, "colour_CIELAB": {"L*": 81, "a*": 2, "b*": 4, "C*": 4}, "sunlight_absorbed_by_an_opaque_piece_percent": 36, "daylight_through_a_10_nm_film_percent": 23, "width_of_hyperbolic_range_eV": 0.0, "absorption_of_a_small_sphere_in_water_um2_per_um3": {"400 to 700 nm": 16, "700 to 1350 nm": 4.0}, "mean_interband_ε2_from_800_to_2500_nm": 56}, "ground_state": {"method": "r²SCAN", "program": "dft", "energy_above_hull_meV_per_atom": 125, "magnetic_order": "none"}, "notes_on_the_results": {"notes": ["The free electrons' plasma energy is 4.04 eV (5.0 along a, 4.0 along b and 2.9 along c). The plasmon is given for light polarised along a, where the crystal conducts best. That polarisation's ε₁ first rises through zero at 3.52 eV, but with an ε₂ of 9.4 that is too damped to count as a plasmon. The lowest zero that is sharp, or has little loss, is the plasmon at 13.41 eV.", "Up to 8 eV, the mean ε₂ of the transitions between bands has a local peak of 13 at 4.8 eV. For light polarised along a, the ε₂ of the transitions between bands is already over 1 at 0.3 eV, the lowest energy that is looked at, so no onset is given. A clear window, in which it stays under 1 just above the plasmon, is looked for only where the plasmon lies under 5 eV.", "At 633 nm, depending on the polarisation, it reflects 62% along a, 62% along b and 60% along c, a contrast of 3 points by the unrounded values.", "Between 0.5 and 5 eV, a small sphere of it in water absorbs with its most prominent peak at 3.64 eV, where its cross-section for each volume is 41 μm² per μm³ and ε is −2.6 + 7.4i for the polarisation that absorbs most. The sphere's plasmon needs ε₁ near −3.5 and a small ε₂.", "From 1.28 eV to 1.71 eV, ε₁ is negative for one polarisation and positive for another, and that is the widest of several such stretches. But to count as hyperbolic it has to be larger in size than ε₂ in both, and no such range is 0.05 eV wide. Within that stretch it comes nearest at 1.40 eV, where ε is −24 + 29i along a, −15 + 31i along b and 1.5 + 31i along c."]}, "run_times": {"this_property": ["r²SCAN single point with independent-particle optics (4 atoms, 768 k-points, 384-point k-mesh for the optics, 79 bands, k·p interpolation between the k-points): 59 s on 4 vCPUs (Intel Xeon)."]}}